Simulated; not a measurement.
{"formula": "BaLa2Cr2TiO9", "space_group": "Cmmm", "property": "surface energy and band edges", "of": {"face": "(0 0 1)", "terminations": ["Cr2TiO6, with BaLa2O3 at 1.96 Å beneath it as cut", "BaLa2O3, with Cr2TiO6 at 1.96 Å beneath it as cut"]}, "method": {"name": "r²SCAN+U (U = 1 eV on Cr and 1.4 eV on Ti) on a slab", "program": "dft"}, "notes": ["The cut breaks 17.4 La–O (2.74 Å), 8.7 Ba–O (2.83 Å), 4.3 Cr–O (1.96 Å) and 2.2 Ti–O (1.96 Å) bonds per nm², for the two new faces together.", "The slab's two sides differ, so its energy and stress are their means, and any pair of numbers is in the order of the terminations.", "With a U, the d or f electrons at a face may have several states, and no other was sought.", "The slab is bare and stoichiometric. A learned potential (PET-OMat) chose its cut.", "The remaining notes are on the crystal's structure and ground state.", "In our tests on oxides, the gap in r²SCAN with a U missed measured ones by 0.5 eV on average, and was about as often too wide as too narrow.", "r²SCAN+U can choose the wrong magnetic order, or give one to a crystal that really has none."], "caution": "Some of these results are doubtful; see the notes after them.", "values": {"mean_surface_energy_J_per_m2": null, "ionisation_energy_eV": null, "electron_affinity_eV": null}, "structure": {"cell": {"a": 5.571, "b": 16.546, "c": 3.916}, "sites": [["Ba", "2a", 0, 0, 0], ["La", "4i", 0, 0.329, 0], ["Cr", "4j", 0, 0.1672, 0.5], ["Ti", "2c", 0.5, 0, 0.5], ["O", "2b", 0.5, 0, 0], ["O", "4f", 0.25, 0.25, 0.5], ["O", "4i", 0, 0.1738, 0], ["O", "8q", 0.2375, 0.4135, 0.5]], "relaxed_in": "r²SCAN+U (U = 1 eV on Cr and 1.4 eV on Ti)", "starting_structure": "a calculated one from the Materials Project", "slab": {"atoms": 90, "thickness_A": 23.5, "surface_cell": {"a": 5.57, "b": 8.73, "gamma": 71.4}}}, "ground_state": {"method": "r²SCAN+U", "program": "dft", "energy_above_hull_meV_per_atom": 19, "magnetic_order": "antiferromagnetic"}, "notes_on_the_results": {"notes": ["As cut, the slab has an electric field inside, from a polar cut or from charge that passes between its sides, and it wasn't relaxed. Another termination of this face needn't have one. Such a field tilts a slab's levels, and makes its energy depend on its thickness. So its figures are unreliable, and none is given as a value."], "on_the_method": {"known_error": "None applies, since it gives no value."}}, "run_times": {"this_property": ["The learned potential PET-OMat, first guess at the structure, which DFT may not use (30 atoms): 11 s on 4 vCPUs (AMD EPYC).", "The learned potential PET-OMat, screening and relaxations of candidate slabs, 8 runs: from 11 s (at most 96 atoms) to 8.4 min (at most 200 atoms, 7 faces) on 16 vCPUs, summing to 25 min.", "r²SCAN+U single point, 26 runs (spin-polarised): from 13 s (30 atoms, 42 k-points) to 27 min (90 atoms, 100 k-points, cell with vacuum) on 16 vCPUs, summing to 2.1 h.", "r²SCAN+U single point, 5 runs (spin-polarised, cell with vacuum): from 21 min (150 atoms, 30 k-points) to 50 min (180 atoms, 28 k-points) on 32 vCPUs (AMD EPYC), summing to 2.7 h.", "r²SCAN+U relaxation in a fixed cell, 6 runs (spin-polarised, cell with vacuum): from 98 s (60 atoms, 6 k-points, 8 steps) to 12 min (180 atoms, 4 k-points, 8 steps) on 16 vCPUs (AMD EPYC), summing to 25 min.", "r²SCAN+U single point with band energies, 4 runs (spin-polarised): from 15 s (30 atoms, 36 k-points, bands at 1 k-point) to 19 min (180 atoms, 6 k-points, bands at 17 k-points, cell with vacuum) on 16 vCPUs (AMD EPYC), summing to 27 min.", "HSE06 single point with band energies (30 atoms, 36 k-points, bands at 1 k-point, spin-polarised): 91 s on 16 vCPUs (AMD EPYC).", "HSE06 single point, 3 runs (spin-polarised, cell with vacuum): from 2.7 min (60 atoms, 4 k-points) to 6.1 min (120 atoms, 2 k-points) on 16 vCPUs (AMD EPYC), summing to 12 min.", "Together these used 144 vCPU-hours.", "These runs were for 8 cuts of its faces together."]}}